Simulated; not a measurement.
{"material": "amorphous Sc₂O₃ on InAs", "family": "amorphous insulators on silicon, germanium and other cubic channels", "design": {"channel": "InAs", "host": "Sc", "guest": "Sc", "share": 0.1, "nitrogen": 0}, "what": "one periodic stack of amorphous Sc₂O₃ and InAs(001), with two interfaces", "formula": "In48Sc64As40O108", "method": "A stack is periodic, with two abrupt interfaces on InAs(001), and has no native oxide, interlayer, hydrogen or fixed charge. Both of the channel's faces end in In. The insulator has just enough extra anions to take the electrons of the faces' cut bonds. The insulator was melted and quenched between the faces by the learned potential PET-MAD, with every mass set to 25 u, under restraints that keep the channel whole, its back bonds free of anions, the anions apart and the film unpolarised. Then r²SCAN relaxed it for up to about eight steps at one k-point, with the channel's inner planes held, and lined up the two sides by the potentials at their atoms. The insulator's edges are medians over 6 cells of the glass alone, which PET-MAD quenched and r²SCAN relaxed. They are from PBE0 with 1/ε∞ of exact exchange, in one snapshot of PET-MAD's zero-point and 300 K vibrations. The channel's edges are HSE06's at r²SCAN's lattice, with the valence edge raised as spin–orbit coupling raises r²SCAN's. The code is our DFT code, but for the channel's lattice and spin–orbit shift and the glass's ε∞, which are VASP's.", "check_against_measurements": {"summary": "This method failed its check, against internal photoemission from one group on 12 channels and photoemission from seven groups on silicon. Between channels, a change in the insulator's conduction edge over the channel's valence edge was 0.68 eV off (root mean square), where 0.5 was allowed and predicting no change gives 0.70. A change of insulator was 0.69 eV off for electrons, against 0.64, and 0.87 for holes, against 0.92. Without silica, both were about twice as far off as predicting no change. Against internal photoemission, the conduction edges of insulators other than silica lay 0.5 eV too low on silicon, on average, and 0.5 eV too high on germanium. Barriers for holes were 0.7 eV too high on average, and Al₂O₃'s and HfO₂'s on silicon 0.9 to 2.3 eV too high. Nine of the alloy channels weren't compared, SiGe among them. The channel's gap, which the barrier for electrons subtracts, is unchecked, as are the density, the permittivity and the bonds.", "properties": {}}, "caveats": ["The potential feels no long-range field, and it sets where the ions near the interface end up, and so the interface's dipole. Melting eight pairs again in r²SCAN moved their mean barriers by up to 0.7 eV, and the standard errors leave that out.", "A stack has a gap if r²SCAN gives it over 0.3 eV at its one k-point. The others are averaged in, and the mean is unsound if they are the majority.", "By our own rule, a cell is partly crystallised if its cations' strongest Bragg peak is over half a perfect crystal's. Glassy ones have 0.15 to 0.4 of it, and some lie between.", "The hybrid's gaps of these glasses can miss those of real films by about 2 eV either way. Silica's is 9.9 eV against a measured 8.9 (Afanas'ev and Stesmans, 2000)."], "this_stack": {"electron_barrier_ev": 3.324, "hole_barrier_ev": 2.217, "r2scan_gap_at_one_k_point_ev": 1.177}, "mean_of_all_stacks": {"electron_barrier_ev": 3.276, "hole_barrier_ev": 2.265, "percent_with_a_gap": 100.0}, "partly_crystallised": false, "strongest_bragg_peak_of_the_cations": 0.202, "mean_atom_of_the_channel_faces": {"bonds_to_insulator_anions": 2.312, "bonds_to_insulator_cations": 0.312, "bonds_along_the_face": 0.0, "share_with_under_four_bonds": 0.0}, "largest_force_left_ev_angstrom": 0.099, "quench_ps": 13.8, "structure_from_learned_potential": {"lattice_angstrom": [[12.219, 0.0, 0.0], [0.0, 12.219, 0.0], [0.0, 0.0, 33.596]], "sites_fractional": [["In", 0.9989, 0.0437, 0.4677], ["In", 0.2645, 0.2189, 0.4726], ["In", 0.989, 0.4773, 0.4526], ["In", 0.2967, 0.818, 0.4621], ["In", 0.5319, 0.0178, 0.4582], ["In", 0.7494, 0.2562, 0.4432], ["In", 0.4961, 0.5313, 0.4561], ["In", 0.7564, 0.7566, 0.4604], ["As", 0.1417, 0.3635, 0.4161], ["As", 0.3813, 0.1262, 0.4137], ["As", 0.1183, 0.8888, 0.4201], ["As", 0.3678, 0.6512, 0.4116], ["As", 0.6125, 0.3895, 0.4075], ["As", 0.8864, 0.1289, 0.4067], ["As", 0.6396, 0.8802, 0.4114], ["As", 0.8684, 0.6208, 0.4117], ["In", 0.0133, 0.2596, 0.3641], ["In", 0.2497, 0.0025, 0.367], ["In", 0.0014, 0.7518, 0.367], ["In", 0.2487, 0.5014, 0.3667], ["In", 0.496, 0.2502, 0.3642], ["In", 0.7556, 0.0028, 0.3632], ["In", 0.5071, 0.7567, 0.3645], ["In", 0.749, 0.502, 0.3626], ["As", 0.125, 0.125, 0.3182], ["As", 0.375, 0.375, 0.3182], ["As", 0.125, 0.625, 0.3182], ["As", 0.375, 0.875, 0.3182], ["As", 0.625, 0.125, 0.3182], ["As", 0.875, 0.375, 0.3182], ["As", 0.625, 0.625, 0.3182], ["As", 0.875, 0.875, 0.3182], ["In", 0.0, 0.0, 0.2728], ["In", 0.25, 0.25, 0.2728], ["In", 0.0, 0.5, 0.2728], ["In", 0.25, 0.75, 0.2728], ["In", 0.5, 0.0, 0.2728], ["In", 0.75, 0.25, 0.2728], ["In", 0.5, 0.5, 0.2728], ["In", 0.75, 0.75, 0.2728], ["As", 0.125, 0.375, 0.2273], ["As", 0.375, 0.125, 0.2273], ["As", 0.125, 0.875, 0.2273], ["As", 0.375, 0.625, 0.2273], ["As", 0.625, 0.375, 0.2273], ["As", 0.875, 0.125, 0.2273], ["As", 0.625, 0.875, 0.2273], ["As", 0.875, 0.625, 0.2273], ["In", 0.0, 0.25, 0.1818], ["In", 0.25, 0.0, 0.1818], ["In", 0.0, 0.75, 0.1818], ["In", 0.25, 0.5, 0.1818], ["In", 0.5, 0.25, 0.1818], ["In", 0.75, 0.0, 0.1818], ["In", 0.5, 0.75, 0.1818], ["In", 0.75, 0.5, 0.1818], ["As", 0.125, 0.125, 0.1364], ["As", 0.375, 0.375, 0.1364], ["As", 0.125, 0.625, 0.1364], ["As", 0.375, 0.875, 0.1364], ["As", 0.625, 0.125, 0.1364], ["As", 0.875, 0.375, 0.1364], ["As", 0.625, 0.625, 0.1364], ["As", 0.875, 0.875, 0.1364], ["In", 0.0043, 0.9991, 0.0902], ["In", 0.2481, 0.2568, 0.088], ["In", 0.0009, 0.5012, 0.0908], ["In", 0.259, 0.7474, 0.0884], ["In", 0.4977, 0.0004, 0.0897], ["In", 0.7586, 0.2416, 0.0908], ["In", 0.4952, 0.5012, 0.0889], ["In", 0.7511, 0.749, 0.0926], ["As", 0.1276, 0.3913, 0.042], ["As", 0.3862, 0.1358, 0.0409], ["As", 0.1422, 0.8885, 0.0435], ["As", 0.3745, 0.6217, 0.0363], ["As", 0.6371, 0.3758, 0.0478], ["As", 0.8849, 0.1214, 0.0409], ["As", 0.6254, 0.8668, 0.0459], ["As", 0.8796, 0.6344, 0.0464], ["In", 0.9992, 0.2689, 0.9971], ["In", 0.2419, 0.0386, 0.9949], ["In", 0.0193, 0.7515, 0.0043], ["In", 0.2161, 0.5345, 0.9863], ["In", 0.5478, 0.2345, 0.0003], ["In", 0.75, 0.9894, 0.0016], ["In", 0.5444, 0.7141, 0.9984], ["In", 0.7706, 0.4907, 0.003], ["Sc", 0.4941, 0.3575, 0.5341], ["O", 0.6255, 0.2363, 0.8649], ["O", 0.6452, 0.1484, 0.4734], ["Sc", 0.8301, 0.6576, 0.753], ["O", 0.6537, 0.1123, 0.9789], ["Sc", 0.331, 0.4854, 0.9072], ["Sc", 0.6624, 0.1419, 0.9198], ["Sc", 0.2066, 0.2692, 0.9334], ["Sc", 0.9842, 0.1545, 0.8813], ["O", 0.465, 0.4563, 0.6762], ["Sc", 0.0356, 0.5413, 0.5526], ["O", 0.7875, 0.8949, 0.5682], ["O", 0.6782, 0.6114, 0.7382], ["O", 0.1062, 0.6287, 0.7422], ["Sc", 0.6237, 0.8477, 0.5538], ["Sc", 0.2734, 0.6439, 0.7298], ["Sc", 0.7002, 0.7212, 0.6371], ["O", 0.0396, 0.5281, 0.6146], ["O", 0.8574, 0.4858, 0.7492], ["O", 0.1572, 0.3296, 0.7066], ["O", 0.3203, 0.1856, 0.9045], ["O", 0.8614, 0.0974, 0.5119], ["O", 0.6065, 0.4668, 0.5016], ["O", 0.5589, 0.652, 0.6547], ["Sc", 0.7149, 0.891, 0.7312], ["Sc", 0.122, 0.0296, 0.6405], ["Sc", 0.7828, 0.2273, 0.843], ["O", 0.753, 0.8544, 0.6728], ["O", 0.9209, 0.1261, 0.8227], ["Sc", 0.7626, 0.4097, 0.6137], ["O", 0.8842, 0.7879, 0.5], ["Sc", 0.0461, 0.7528, 0.499], ["Sc", 0.5129, 0.4824, 0.619], ["Sc", 0.7044, 0.9829, 0.6333], ["Sc", 0.5785, 0.6073, 0.5416], ["O", 0.8649, 0.3599, 0.4821], ["O", 0.5621, 0.0131, 0.9041], ["O", 0.7984, 0.8207, 0.7821], ["Sc", 0.852, 0.3867, 0.6985], ["O", 0.1423, 0.1701, 0.9756], ["O", 0.6569, 0.5939, 0.9749], ["O", 0.023, 0.0043, 0.8969], ["O", 0.8859, 0.3189, 0.6426], ["O", 0.1571, 0.7805, 0.8848], ["O", 0.2633, 0.7453, 0.6009], ["O", 0.0263, 0.7223, 0.5572], ["O", 0.3408, 0.342, 0.508], ["O", 0.2157, 0.5501, 0.5652], ["O", 0.6763, 0.7244, 0.8765], ["Sc", 0.8867, 0.1691, 0.6191], ["O", 0.5709, 0.2772, 0.9404], ["Sc", 0.9608, 0.2603, 0.5286], ["O", 0.3726, 0.2912, 0.7208], ["Sc", 0.8088, 0.7437, 0.8431], ["Sc", 0.8199, 0.9949, 0.8071], ["Sc", 0.1449, 0.8413, 0.5747], ["Sc", 0.0984, 0.4657, 0.7415], ["Sc", 0.0751, 0.2153, 0.7893], ["O", 0.2187, 0.7747, 0.5177], ["O", 0.8086, 0.0322, 0.744], ["Sc", 0.891, 0.415, 0.9124], ["Sc", 0.9546, 0.0923, 0.7081], ["O", 0.2132, 0.228, 0.5722], ["Sc", 0.8473, 0.724, 0.56], ["O", 0.0702, 0.3828, 0.539], ["Sc", 0.2539, 0.1632, 0.7246], ["O", 0.8613, 0.5561, 0.5451], ["O", 0.5635, 0.8968, 0.7366], ["Sc", 0.239, 0.3837, 0.557], ["O", 0.7703, 0.9146, 0.9448], ["Sc", 0.0835, 0.7781, 0.7115], ["O", 0.4971, 0.5104, 0.9008], ["O", 0.2883, 0.975, 0.9374], ["Sc", 0.7338, 0.196, 0.7522], ["O", 0.4357, 0.3069, 0.8237], ["Sc", 0.7675, 0.4366, 0.5255], ["O", 0.2393, 0.8056, 0.7266], ["Sc", 0.072, 0.6642, 0.9113], ["O", 0.0407, 0.9389, 0.6874], ["Sc", 0.4032, 0.8702, 0.7228], ["Sc", 0.1618, 0.0936, 0.5448], ["O", 0.0905, 0.1759, 0.4936], ["O", 0.0551, 0.9482, 0.5219], ["O", 0.405, 0.0911, 0.8403], ["O", 0.5855, 0.2366, 0.5505], ["O", 0.9148, 0.7248, 0.7071], ["O", 0.517, 0.4529, 0.7523], ["O", 0.4281, 0.6964, 0.7324], ["Sc", 0.4512, 0.7752, 0.6207], ["O", 0.8679, 0.7237, 0.6219], ["O", 0.557, 0.7634, 0.9393], ["O", 0.0796, 0.7196, 0.6561], ["O", 0.8581, 0.0349, 0.6542], ["O", 0.7545, 0.3401, 0.7977], ["Sc", 0.1469, 0.9047, 0.9161], ["O", 0.5949, 0.075, 0.6578], ["O", 0.0432, 0.2952, 0.9162], ["O", 0.7962, 0.913, 0.8603], ["Sc", 0.0714, 0.3395, 0.655], ["O", 0.6396, 0.4742, 0.5752], ["O", 0.8863, 0.2371, 0.7258], ["Sc", 0.4096, 0.9917, 0.5459], ["O", 0.026, 0.8323, 0.9489], ["Sc", 0.6235, 0.6132, 0.916], ["Sc", 0.9221, 0.8624, 0.6529], ["Sc", 0.3215, 0.2212, 0.6164], ["Sc", 0.6473, 0.868, 0.9076], ["O", 0.8387, 0.6025, 0.8124], ["O", 0.5689, 0.2121, 0.7559], ["O", 0.4521, 0.2292, 0.6545], ["Sc", 0.183, 0.6144, 0.6261], ["O", 0.629, 0.3396, 0.6364], ["O", 0.0919, 0.1167, 0.743], ["O", 0.7969, 0.5219, 0.6555], ["O", 0.7033, 0.1107, 0.8078], ["Sc", 0.5327, 0.3095, 0.699], ["O", 0.7266, 0.4654, 0.9042], ["Sc", 0.6913, 0.121, 0.5309], ["O", 0.4312, 0.0947, 0.5964], ["Sc", 0.427, 0.0504, 0.6642], ["Sc", 0.3787, 0.3698, 0.7717], ["O", 0.9204, 0.739, 0.8863], ["O", 0.2446, 0.2392, 0.7839], ["Sc", 0.5749, 0.1939, 0.6121], ["O", 0.5795, 0.9984, 0.5299], ["Sc", 0.8871, 0.4471, 0.8073], ["O", 0.0333, 0.1641, 0.6561], ["Sc", 0.3999, 0.0478, 0.8979], ["O", 0.8183, 0.1672, 0.8995], ["O", 0.9909, 0.1381, 0.5729], ["O", 0.8805, 0.385, 0.9718], ["O", 0.8284, 0.3222, 0.5618], ["O", 0.6956, 0.3464, 0.7164], ["Sc", 0.536, 0.1738, 0.8141], ["O", 0.6871, 0.6939, 0.5777], ["O", 0.1182, 0.2102, 0.8479], ["O", 0.0029, 0.4624, 0.6904], ["O", 0.2659, 0.5752, 0.675], ["Sc", 0.5911, 0.3752, 0.8955], ["O", 0.3644, 0.0399, 0.7211], ["O", 0.4157, 0.9149, 0.4854], ["Sc", 0.6769, 0.4518, 0.7606], ["O", 0.0137, 0.9215, 0.6054], ["O", 0.2878, 0.3955, 0.9554], ["O", 0.2384, 0.5985, 0.9254], ["O", 0.2136, 0.987, 0.5873], ["O", 0.4312, 0.5962, 0.5095], ["O", 0.6037, 0.8544, 0.6159], ["O", 0.6427, 0.7326, 0.5059], ["O", 0.2261, 0.3677, 0.6328], ["O", 0.7321, 0.1163, 0.5941], ["O", 0.0518, 0.5928, 0.492], ["O", 0.4476, 0.8313, 0.563], ["O", 0.9058, 0.3413, 0.8568], ["O", 0.2567, 0.1177, 0.6589], ["Sc", 0.9455, 0.6046, 0.6572], ["Sc", 0.9046, 0.8884, 0.9092], ["Sc", 0.5302, 0.5936, 0.7104], ["O", 0.4107, 0.8838, 0.6633], ["Sc", 0.3283, 0.6679, 0.549], ["Sc", 0.0837, 0.382, 0.8615], ["O", 0.0113, 0.5116, 0.8893], ["O", 0.2712, 0.4805, 0.7493], ["O", 0.2439, 0.3811, 0.8725], ["O", 0.4565, 0.6163, 0.5873], ["Sc", 0.9208, 0.9863, 0.5546], ["O", 0.4125, 0.3753, 0.5851], ["Sc", 0.2983, 0.2269, 0.8433], ["O", 0.0468, 0.3917, 0.796], ["O", 0.3009, 0.0883, 0.5145], ["O", 0.0699, 0.6169, 0.9725], ["Sc", 0.2988, 0.413, 0.6856]]}, "structure_after_r2scan": {"lattice_angstrom": [[12.219, 0.0, 0.0], [0.0, 12.219, 0.0], [0.0, 0.0, 33.596]], "sites_fractional": [["In", 0.9854, 0.0292, 0.4678], ["In", 0.2508, 0.2034, 0.4738], ["In", 0.978, 0.4649, 0.453], ["In", 0.2845, 0.8071, 0.4624], ["In", 0.5235, 0.0065, 0.4591], ["In", 0.7415, 0.246, 0.4431], ["In", 0.4903, 0.5225, 0.456], ["In", 0.7467, 0.7432, 0.4611], ["As", 0.1358, 0.3577, 0.4166], ["As", 0.3761, 0.1208, 0.4147], ["As", 0.112, 0.8838, 0.4191], ["As", 0.364, 0.6453, 0.4115], ["As", 0.6087, 0.3832, 0.4075], ["As", 0.8814, 0.1225, 0.4066], ["As", 0.6362, 0.8743, 0.412], ["As", 0.8637, 0.6137, 0.4118], ["In", 0.0086, 0.2554, 0.3647], ["In", 0.247, 0.9991, 0.3676], ["In", 0.9982, 0.7479, 0.3679], ["In", 0.2444, 0.4974, 0.3675], ["In", 0.4914, 0.2451, 0.3646], ["In", 0.7508, 0.9983, 0.3635], ["In", 0.5036, 0.7533, 0.3653], ["In", 0.7445, 0.4971, 0.3627], ["As", 0.125, 0.125, 0.3182], ["As", 0.375, 0.375, 0.3182], ["As", 0.125, 0.625, 0.3182], ["As", 0.375, 0.875, 0.3182], ["As", 0.625, 0.125, 0.3182], ["As", 0.875, 0.375, 0.3182], ["As", 0.625, 0.625, 0.3182], ["As", 0.875, 0.875, 0.3182], ["In", 0.0, 0.0, 0.2728], ["In", 0.25, 0.25, 0.2728], ["In", 0.0, 0.5, 0.2728], ["In", 0.25, 0.75, 0.2728], ["In", 0.5, 0.0, 0.2728], ["In", 0.75, 0.25, 0.2728], ["In", 0.5, 0.5, 0.2728], ["In", 0.75, 0.75, 0.2728], ["As", 0.125, 0.375, 0.2273], ["As", 0.375, 0.125, 0.2273], ["As", 0.125, 0.875, 0.2273], ["As", 0.375, 0.625, 0.2273], ["As", 0.625, 0.375, 0.2273], ["As", 0.875, 0.125, 0.2273], ["As", 0.625, 0.875, 0.2273], ["As", 0.875, 0.625, 0.2273], ["In", 0.0, 0.25, 0.1818], ["In", 0.25, 0.0, 0.1818], ["In", 0.0, 0.75, 0.1818], ["In", 0.25, 0.5, 0.1818], ["In", 0.5, 0.25, 0.1818], ["In", 0.75, 0.0, 0.1818], ["In", 0.5, 0.75, 0.1818], ["In", 0.75, 0.5, 0.1818], ["As", 0.125, 0.125, 0.1364], ["As", 0.375, 0.375, 0.1364], ["As", 0.125, 0.625, 0.1364], ["As", 0.375, 0.875, 0.1364], ["As", 0.625, 0.125, 0.1364], ["As", 0.875, 0.375, 0.1364], ["As", 0.625, 0.625, 0.1364], ["As", 0.875, 0.875, 0.1364], ["In", 0.0033, 0.9995, 0.0892], ["In", 0.2471, 0.2558, 0.0872], ["In", 0.0011, 0.4993, 0.0901], ["In", 0.2592, 0.7461, 0.088], ["In", 0.4973, 1.0, 0.0894], ["In", 0.7587, 0.2406, 0.0899], ["In", 0.4942, 0.5012, 0.0886], ["In", 0.7499, 0.7496, 0.0924], ["As", 0.1214, 0.3837, 0.0406], ["As", 0.382, 0.1312, 0.0403], ["As", 0.1386, 0.8833, 0.043], ["As", 0.3702, 0.6162, 0.0357], ["As", 0.6314, 0.3712, 0.0476], ["As", 0.882, 0.1189, 0.0388], ["As", 0.6207, 0.8626, 0.0456], ["As", 0.8741, 0.6294, 0.0466], ["In", 0.9935, 0.2638, 0.9923], ["In", 0.2371, 0.0312, 0.9945], ["In", 0.0147, 0.7431, 0.0046], ["In", 0.2089, 0.5249, 0.9853], ["In", 0.5423, 0.2293, 0.9997], ["In", 0.745, 0.9836, 0.0007], ["In", 0.5403, 0.7091, 0.9979], ["In", 0.764, 0.4865, 0.0033], ["Sc", 0.4802, 0.3427, 0.5344], ["O", 0.615, 0.2232, 0.8647], ["O", 0.6363, 0.1401, 0.4734], ["Sc", 0.8161, 0.6398, 0.7526], ["O", 0.6481, 0.1069, 0.979], ["Sc", 0.3194, 0.4733, 0.906], ["Sc", 0.6512, 0.1304, 0.9194], ["Sc", 0.1981, 0.2595, 0.9323], ["Sc", 0.9717, 0.1407, 0.8817], ["O", 0.4492, 0.4378, 0.6757], ["Sc", 0.0236, 0.5251, 0.5525], ["O", 0.7716, 0.8807, 0.5693], ["O", 0.6639, 0.5932, 0.738], ["O", 0.0901, 0.6107, 0.7416], ["Sc", 0.6094, 0.8311, 0.5528], ["Sc", 0.2577, 0.6254, 0.7307], ["Sc", 0.6842, 0.7046, 0.6365], ["O", 0.0249, 0.5125, 0.6142], ["O", 0.8426, 0.4686, 0.7486], ["O", 0.1426, 0.3104, 0.7068], ["O", 0.3108, 0.1729, 0.9045], ["O", 0.8495, 0.0805, 0.5114], ["O", 0.5954, 0.4509, 0.5008], ["O", 0.5443, 0.6327, 0.6539], ["Sc", 0.7015, 0.8734, 0.7306], ["Sc", 0.1065, 0.0112, 0.6407], ["Sc", 0.7718, 0.2119, 0.8427], ["O", 0.7377, 0.8367, 0.6722], ["O", 0.9082, 0.111, 0.8227], ["Sc", 0.7476, 0.3902, 0.613], ["O", 0.871, 0.776, 0.502], ["Sc", 0.0342, 0.7403, 0.5001], ["Sc", 0.4996, 0.4647, 0.619], ["Sc", 0.6909, 0.9639, 0.6317], ["Sc", 0.5646, 0.5901, 0.5415], ["O", 0.8556, 0.3473, 0.4817], ["O", 0.5523, 0.0015, 0.9043], ["O", 0.7848, 0.804, 0.7817], ["Sc", 0.8364, 0.3689, 0.6975], ["O", 0.1368, 0.1595, 0.9748], ["O", 0.6506, 0.5878, 0.9748], ["O", 0.0108, 0.9909, 0.8969], ["O", 0.8708, 0.3003, 0.6418], ["O", 0.146, 0.7711, 0.8851], ["O", 0.2518, 0.727, 0.6009], ["O", 0.014, 0.7061, 0.5578], ["O", 0.3264, 0.325, 0.5094], ["O", 0.2016, 0.5334, 0.5654], ["O", 0.6656, 0.7099, 0.876], ["Sc", 0.8728, 0.1497, 0.6191], ["O", 0.5566, 0.2651, 0.9393], ["Sc", 0.9484, 0.2444, 0.5286], ["O", 0.3578, 0.2725, 0.7204], ["Sc", 0.7974, 0.7286, 0.8423], ["Sc", 0.8069, 0.9798, 0.8068], ["Sc", 0.1322, 0.8231, 0.5758], ["Sc", 0.084, 0.4474, 0.741], ["Sc", 0.0643, 0.1988, 0.7896], ["O", 0.2066, 0.7598, 0.5175], ["O", 0.795, 0.0154, 0.7441], ["Sc", 0.8759, 0.4063, 0.9117], ["Sc", 0.9397, 0.0744, 0.7085], ["O", 0.1998, 0.2094, 0.572], ["Sc", 0.8346, 0.7057, 0.5604], ["O", 0.0571, 0.3666, 0.539], ["Sc", 0.2404, 0.1441, 0.7242], ["O", 0.8488, 0.5398, 0.5451], ["O", 0.5498, 0.8773, 0.7363], ["Sc", 0.2261, 0.3664, 0.5584], ["O", 0.7594, 0.905, 0.9443], ["Sc", 0.0691, 0.7605, 0.7109], ["O", 0.4849, 0.4985, 0.9002], ["O", 0.2781, 0.964, 0.9377], ["Sc", 0.7194, 0.1791, 0.7519], ["O", 0.422, 0.2936, 0.8244], ["Sc", 0.7549, 0.4212, 0.5248], ["O", 0.2243, 0.787, 0.7261], ["Sc", 0.0618, 0.6539, 0.9111], ["O", 0.0266, 0.921, 0.6872], ["Sc", 0.3892, 0.8503, 0.7226], ["Sc", 0.1468, 0.0757, 0.5447], ["O", 0.0774, 0.1604, 0.4933], ["O", 0.0416, 0.9313, 0.521], ["O", 0.3937, 0.0774, 0.8408], ["O", 0.5698, 0.2206, 0.5507], ["O", 0.9003, 0.7075, 0.7063], ["O", 0.5026, 0.4346, 0.7514], ["O", 0.4128, 0.6776, 0.7317], ["Sc", 0.4361, 0.7565, 0.6198], ["O", 0.8521, 0.7054, 0.6219], ["O", 0.5471, 0.7529, 0.9385], ["O", 0.0647, 0.7037, 0.6551], ["O", 0.8438, 0.016, 0.6541], ["O", 0.7417, 0.3235, 0.7973], ["Sc", 0.1357, 0.8947, 0.9168], ["O", 0.5804, 0.0553, 0.6564], ["O", 0.0277, 0.282, 0.9184], ["O", 0.783, 0.8978, 0.8601], ["Sc", 0.0575, 0.3186, 0.6557], ["O", 0.6248, 0.4571, 0.5747], ["O", 0.871, 0.2197, 0.7251], ["Sc", 0.3972, 0.9757, 0.5451], ["O", 0.0153, 0.8197, 0.9489], ["Sc", 0.6111, 0.6014, 0.9157], ["Sc", 0.9068, 0.8442, 0.6527], ["Sc", 0.3074, 0.2014, 0.6164], ["Sc", 0.6385, 0.8563, 0.9063], ["O", 0.8278, 0.5867, 0.8119], ["O", 0.5544, 0.1969, 0.7568], ["O", 0.4376, 0.2094, 0.6545], ["Sc", 0.1683, 0.5973, 0.6263], ["O", 0.6135, 0.3228, 0.6364], ["O", 0.0772, 0.1, 0.7431], ["O", 0.7831, 0.5017, 0.6549], ["O", 0.6906, 0.0953, 0.8079], ["Sc", 0.5178, 0.2923, 0.6984], ["O", 0.7121, 0.4531, 0.9036], ["Sc", 0.6803, 0.1087, 0.5311], ["O", 0.4169, 0.0766, 0.5957], ["Sc", 0.4126, 0.0301, 0.6636], ["Sc", 0.3653, 0.3521, 0.7712], ["O", 0.9104, 0.726, 0.8854], ["O", 0.2317, 0.2208, 0.7842], ["Sc", 0.5601, 0.1757, 0.6118], ["O", 0.5682, 0.9845, 0.5288], ["Sc", 0.8734, 0.4307, 0.8062], ["O", 0.0184, 0.1461, 0.6562], ["Sc", 0.3901, 0.0348, 0.8983], ["O", 0.8068, 0.1523, 0.8992], ["O", 0.977, 0.1203, 0.5726], ["O", 0.8698, 0.3818, 0.9713], ["O", 0.8121, 0.3037, 0.5603], ["O", 0.681, 0.3278, 0.7162], ["Sc", 0.5242, 0.1599, 0.8148], ["O", 0.6732, 0.6779, 0.5766], ["O", 0.1052, 0.1974, 0.849], ["O", 0.9881, 0.4435, 0.6899], ["O", 0.2476, 0.5558, 0.6756], ["Sc", 0.577, 0.3631, 0.8944], ["O", 0.3502, 0.0203, 0.7206], ["O", 0.4063, 0.9016, 0.4844], ["Sc", 0.6624, 0.4339, 0.7601], ["O", 0.9987, 0.904, 0.6051], ["O", 0.2797, 0.3849, 0.9549], ["O", 0.2268, 0.5864, 0.9241], ["O", 0.1979, 0.97, 0.5875], ["O", 0.4177, 0.5761, 0.5093], ["O", 0.5884, 0.836, 0.6148], ["O", 0.6275, 0.7151, 0.5042], ["O", 0.211, 0.3492, 0.6323], ["O", 0.7185, 0.1006, 0.5938], ["O", 0.0389, 0.5798, 0.4923], ["O", 0.4346, 0.8145, 0.5617], ["O", 0.8934, 0.3278, 0.8571], ["O", 0.2418, 0.0991, 0.659], ["Sc", 0.931, 0.5862, 0.6568], ["Sc", 0.8935, 0.8748, 0.9086], ["Sc", 0.5156, 0.5749, 0.71], ["O", 0.396, 0.8638, 0.663], ["Sc", 0.3143, 0.6495, 0.5484], ["Sc", 0.0687, 0.3694, 0.8616], ["O", 0.9997, 0.4993, 0.8896], ["O", 0.2565, 0.4617, 0.7494], ["O", 0.2291, 0.3655, 0.8738], ["O", 0.4429, 0.5991, 0.5865], ["Sc", 0.9065, 0.9677, 0.5541], ["O", 0.3989, 0.3579, 0.5858], ["Sc", 0.2861, 0.2122, 0.8438], ["O", 0.0332, 0.3747, 0.7958], ["O", 0.2859, 0.0697, 0.514], ["O", 0.0626, 0.6078, 0.9729], ["Sc", 0.284, 0.3952, 0.6851]]}, "definitions": "The barrier for holes is the channel's valence edge less the insulator's, and that for electrons is the insulator's conduction edge less the channel's. By our own rule, the glass's valence edge passes over one filled level for every 20 anions, which in oxides usually puts it 0.2 to 0.7 eV under the highest, and with nitrogen can put it further. Its conduction edge passes over up to as many empty levels that are spread over fewer than ten atoms.", "run_times": ["r²SCAN and HSE06 on the channel's crystal in our DFT code (8 atoms): 52 s on 16 vCPUs (AMD EPYC).", "melt, quench and vibrations of the glass with PET-MAD, 6 runs (105 atoms): 959 to 2,937 s each on 4 vCPUs (AMD EPYC, Intel Xeon).", "r²SCAN relaxation of the glass in our DFT code, 6 runs (105 atoms): 75 to 466 s each on 16 vCPUs (AMD EPYC, Intel Xeon).", "levels of the glass in our DFT code, once with HSE06 and twice with dielectric-dependent PBE0, 6 runs (105 atoms): 253 to 497 s each on 16 vCPUs (AMD EPYC).", "melt and quench of the insulator on the channel with PET-MAD, 10 runs (260 atoms): 1,104 to 1,432 s each on 16 vCPUs (AMD EPYC).", "r²SCAN relaxation of the stack in our DFT code, 10 runs (260 atoms): 466 to 978 s each on 16 vCPUs (Intel Xeon)."]}